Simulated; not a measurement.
{"formula": "Na3TmI6", "space_group": "C2", "property": "relaxed structure and formation energy", "method": {"name": "r²SCAN+rVV10", "program": "our DFT code"}, "notes": ["A learned potential took the relaxation's first steps, and DFT finished it. No distortion of lower symmetry was looked for, except any that an order of spins or orbitals brings, so the crystal may be unstable against one.", "The values with spin–orbit coupling rest on a further run, with no atom moved. All the others leave it out. In our tests on six compounds, our DFT code and VASP differed by 0.01 eV per atom on average in the coupling's effect on the formation energy.", "The hull is built from a list of measured and predicted phases of these elements, in the same method. Most of those were relaxed by a learned potential and then loosely by DFT, which in a few left the potential's cell as it was.", "A label such as Na1 counts that element's sites, in the structure's order.", "Our list of phases has no other structure of this formula, so none was compared.", "Tm is calculated as trivalent, with its 4f electrons held in the core, so their moment and levels are left out. Its PAW file is pslibrary's, regenerated with an added f projector that was set by agreement with VASP.", "Holding 4f in the core leaves false steps in formation energy from one lanthanide to the next. The energy above the hull mostly cancels these steps. A frozen 4f shell overstates the lanthanides' contraction. In our r²SCAN tests against measured cells, insulators' volumes were typically 2% too large with Pr or Nd and 1 to 2% too small with Dy to Tm, against 0.5% too large with Y, La or Lu. Tm's empty 4f level may really lie below the conduction band, and narrow the gap.", "The gap in r²SCAN+rVV10 is usually too narrow, unless a real 4f level lies inside it.", "With spin–orbit coupling a gap in r²SCAN+rVV10 is usually too narrow, so it needn't be nearer the real one than the gap without.", "Its values with spin–orbit coupling are our DFT code's without it, plus the changes that VASP finds in r²SCAN, since our DFT code can't add it with our PAW files that hold 4f electrons in the core."], "values": {"formation_energy_eV_per_atom": -1.511, "energy_above_hull_meV_per_atom": 11, "band_gap_eV": 3.85, "gap_is_direct": false, "least_direct_gap_eV": 3.89, "density_g_per_cm3": 4.49, "volume_Å3_per_atom": 36.98, "magnetic_order_without_4f_moments": "none", "formation_energy_with_spin_orbit_eV_per_atom": -1.492, "band_gap_with_spin_orbit_eV": 3.5, "least_direct_gap_with_spin_orbit_eV": 3.71, "dimensions_of_bonding": 3, "is_polar": true, "nearest_neighbours_Å": {"Tm–I": 2.99, "Na–I": 3.14}, "neighbours": {"Na1, Na2 and Na3": "6 I at 3.14 to 3.20 Å [NaI₆ octahedron, angles 84 to 93°]", "Tm": "6 I (2 at 2.99 and 4 at 3.00 Å) [TmI₆ octahedron]", "I1, I2 and I3": "1 Tm at 2.99 to 3.00 Å and 3 Na at 3.14 to 3.20 Å"}, "lowest_mixture_of_other_formulas": [{"formula": "NaI", "space_group": "Fm-3m", "share_of_atoms": 0.6, "formation_energy_eV_per_atom": -1.472, "structure_is_from": "the Materials Project"}, {"formula": "TmI3", "space_group": "R-3", "share_of_atoms": 0.4, "formation_energy_eV_per_atom": -1.597, "structure_is_by_analogy": true}], "energy_above_that_mixture_meV_per_atom": 11}, "structure": {"cell": {"a": 7.726, "b": 13.296, "c": 7.668, "beta": 110.12}, "sites": [["Na", "2a", 0, 0, 0], ["Na", "2a", 0, 0.3353, 0], ["Na", "2b", 0, 0.8394, 0.5], ["Tm", "2a", 0, 0.6672, 0], ["I", "4c", 0.242, 0.8249, 0.2457], ["I", "4c", 0.2341, 0.6673, 0.7596], ["I", "4c", 0.2413, 0.5098, 0.2455]], "relaxed_in": "r²SCAN+rVV10", "before_relaxation": {"source": "a guess, made by putting other elements into another crystal's structure, and relaxing or resizing it with learned potentials", "space_group": "C2", "cell": {"a": 7.844, "b": 13.411, "c": 7.833, "beta": 109.84}, "sites": [["Na", "2a", 0, 0, 0], ["Na", "2a", 0, 0.338, 0], ["Na", "2b", 0, 0.8351, 0.5], ["Tm", "2a", 0, 0.6668, 0], ["I", "4c", 0.2296, 0.8227, 0.2381], ["I", "4c", 0.2333, 0.671, 0.7713], ["I", "4c", 0.2384, 0.5107, 0.2323]]}}, "notes_on_the_results": {"notes": ["Through their 6 I, Na1 and Na2 each share edges with 5 Na and 3 Tm, and corners with 2 Na (Na–I–Na 174°). Through its 6 I, Na3 shares edges with 4 Na and 2 Tm, and corners with 4 Na (Na–I–Na 174°) and 2 Tm. Through its 6 I, Tm shares edges with 8 Na, and corners with 2 Na.", "The formation energy is relative to bcc Na, hcp Tm (taken without spin, though weak 5d moments would lower that metal by about 25 meV per atom in r²SCAN with 4f frozen) and solid I₂.", "No moments survive from a start with parallel spins.", "The band gap is indirect, from Γ to the zone-boundary point k = (0, 1, 0). The least direct gap lies at the zone-boundary point k = (0, 1, 0). Here k is in the reciprocal axes of the conventional cell.", "In VASP's r²SCAN, the gap with spin–orbit coupling is 3.52 eV, against 3.87 eV without it. Its band edges weren't searched for again with spin–orbit coupling, so its gap with that may be too wide."], "on_the_method": {"known_error": "On compounds with a large volume per atom in our tests, it missed measured formation enthalpies by 0.06 eV per atom and volumes by 1.7% on average. Its competing phases and elements may have used any of our builds. Put on one zero, their energies agreed within 0.13 meV per atom in nine of ten, but about one magnetic run in fifty ended in another state."}}, "run_times": {"relaxation_and_ground_state": ["The learned potential PET-OMat, first guess at the structure, which DFT may not use (10 atoms): 6 s on 4 vCPUs (AMD EPYC).", "Our DFT code, r²SCAN+rVV10 single point (10 atoms, 3×3×3 k-mesh, spin-polarised): 35 s on 4 vCPUs (Intel Xeon).", "Our DFT code, r²SCAN+rVV10 relaxation, 2 runs (10 atoms): 7 s (3×3×3 k-mesh, 6 steps) and 22 s (5×5×5 k-mesh, 2 steps) on 16 vCPUs.", "Our DFT code, r²SCAN+rVV10 single point with band energies, 2 runs (10 atoms, 3×3×3 k-mesh): 6 s (bands at 32 k-points) and 20 s (bands at 73 k-points) on 16 vCPUs."]}}